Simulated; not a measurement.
{"formula": "InGa5", "space_group": "Immm", "property": "optical response and colour of a metal", "method": {"name": "r²SCAN", "program": "dft", "known_error": "In our tests on 21 metals, its reflectance near 633 nm missed the measured one by 4 percentage points in the median, but by 19 to 28 in copper, TiN and AuAl₂, and in an earlier test by 38 in VN."}, "notes": ["The spectrum is that of independent particles, without local fields or spin–orbit coupling. The free electrons' damping isn't calculated, but taken as 0.1 eV. The transitions between bands are smeared by 0.1 eV, and their lifetimes, which would smooth peaks and dips, are left out.", "A reflectance is a flat surface's at normal incidence, and the colour is that of its mirror reflection in daylight. They and ε are means over polarisations. The film is free-standing and has that mean ε, and the sunlight is AM1.5G. The sphere is far smaller than the wavelength, and a value for a range is a mean over photon energy.", "The lowest plasmon is taken as the first energy at which ε₁ rises through zero with an ε₂ under 2, or under 5 if that zero is sharp. The strongest peak of energy loss can lie far higher. Over 8 eV ε₁ often grazes zero, so the plasmon can be many eV wide, and another zero could have counted. Its energy hasn't been tested against measurement."], "caution": "The crystal's structure or ground state is in some doubt; see the notes after the results.", "values": {"unscreened_plasma_energy_of_free_electrons_eV": 7.54, "least_unscreened_plasma_energy_over_polarisations_eV": 6.57, "polarisation_of_plasmon_and_onset": "along a", "lowest_plasmon_eV": 13.1, "interband_onset_eV": null, "reflectance_percent": {"450 nm": 85, "550 nm": 84, "633 nm": 83, "650 nm": 83}, "permittivity_at_633_nm": {"ε1": -39, "ε2": 31}, "interband_ε2": {"0.5 eV": 205, "0.75 eV": 120, "1 eV": 90, "1.25 eV": 61, "1.5 eV": 46, "2 eV": 29, "3 eV": 9.3, "5 eV": 1.8}, "plasmonic_quality_−ε1/ε2_at_633_nm": 1.2, "colour_CIELAB": {"L*": 93, "a*": 0, "b*": -1, "C*": 1}, "sunlight_absorbed_by_an_opaque_piece_percent": 16, "daylight_through_a_10_nm_film_percent": 9, "width_of_hyperbolic_range_eV": 0.0, "absorption_of_a_small_sphere_in_water_um2_per_um3": {"400 to 700 nm": 4.6, "700 to 1350 nm": 1.5}, "mean_interband_ε2_from_800_to_2500_nm": 96}, "structure": {"cell": {"a": 3.808, "b": 7.648, "c": 8.337}, "sites": [["In", "2a", 0, 0, 0], ["Ga", "2d", 0.5, 0, 0.5], ["Ga", "8l", 0, 0.1802, 0.335]], "relaxed_in": "r²SCAN", "starting_structure": "a calculated one from the Alexandria database"}, "ground_state": {"method": "r²SCAN", "program": "dft", "energy_above_hull_meV_per_atom": 95, "magnetic_order": "none"}, "notes_on_the_results": {"notes": ["The free electrons' plasma energy is 7.54 eV (8.0 along a, 6.6 along b and 7.9 along c). The plasmon is given for light polarised along a, where the crystal conducts best. With the transitions between bands, the lowest plasmon lies at 13.10 eV, where that polarisation's ε₁ rises through zero and ε₂, with the free electrons' part, is 0.12.", "For light polarised along a, the ε₂ of the transitions between bands is already over 1 at 0.3 eV, the lowest energy that is looked at, so no onset is given. A clear window, in which it stays under 1 just above the plasmon, is looked for only where the plasmon lies under 5 eV.", "At 633 nm, depending on the polarisation, it reflects 83% along a, 80% along b and 87% along c, a contrast of 7 points.", "The absorption of a small sphere of it in water has no strong, clear peak between 0.5 and 5 eV, but rises to 53 μm² per μm³ by 5 eV. The sphere's plasmon needs ε₁ near −3.5 and a small ε₂.", "The remaining notes are on the crystal's structure and ground state.", "The crystal's relaxation moved far from the starting structure."]}, "run_times": {"this_property": ["r²SCAN single point with independent-particle optics (6 atoms, 540 k-points, 270-point k-mesh for the optics, 77 bands, k·p interpolation between the k-points): 2.9 min on 4 vCPUs (Intel Xeon)."]}}